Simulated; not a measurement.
{"formula": "SrAl", "space_group": "Cmcm", "property": "optical response and colour of a metal", "method": {"name": "r²SCAN", "program": "dft", "known_error": "In our tests on 21 metals, its reflectance near 633 nm missed the measured one by 4 percentage points in the median, but by 19 to 28 in copper, TiN and AuAl₂, and in an earlier test by 38 in VN."}, "notes": ["The spectrum is that of independent particles, without local fields or spin–orbit coupling. The free electrons' damping isn't calculated, but taken as 0.1 eV. The transitions between bands are smeared by 0.1 eV, and their lifetimes, which would smooth peaks and dips, are left out.", "A reflectance is a flat surface's at normal incidence, and the colour is that of its mirror reflection in daylight. They and ε are means over polarisations. The film is free-standing and has that mean ε, and the sunlight is AM1.5G. The sphere is far smaller than the wavelength, and a value for a range is a mean over photon energy.", "The lowest plasmon is taken as the first energy at which ε₁ rises through zero with an ε₂ under 2, or under 5 if that zero is sharp. The strongest peak of energy loss can lie far higher. Over 8 eV ε₁ often grazes zero, so the plasmon can be many eV wide, and another zero could have counted. Its energy hasn't been tested against measurement."], "values": {"unscreened_plasma_energy_of_free_electrons_eV": 2.99, "least_unscreened_plasma_energy_over_polarisations_eV": 2.35, "polarisation_of_plasmon_and_onset": "along c", "lowest_plasmon_eV": 10.03, "interband_onset_eV": null, "reflectance_percent": {"450 nm": 41, "550 nm": 44, "633 nm": 48, "650 nm": 48}, "permittivity_at_633_nm": {"ε1": -1.6, "ε2": 12}, "interband_ε2": {"0.5 eV": 23, "0.75 eV": 17, "1 eV": 19, "1.25 eV": 22, "1.5 eV": 15, "2 eV": 11, "3 eV": 6.4, "5 eV": 4.0}, "plasmonic_quality_−ε1/ε2_at_633_nm": 0.14, "colour_CIELAB": {"L*": 73, "a*": 2, "b*": 4, "C*": 4}, "sunlight_absorbed_by_an_opaque_piece_percent": 50, "daylight_through_a_10_nm_film_percent": 41, "width_of_hyperbolic_range_eV": 0.0, "absorption_of_a_small_sphere_in_water_um2_per_um3": {"400 to 700 nm": 26, "700 to 1350 nm": 7.8}, "mean_interband_ε2_from_800_to_2500_nm": 19}, "structure": {"cell": {"a": 4.937, "b": 12.071, "c": 4.553}, "sites": [["Sr", "4c", 0, 0.142, 0.25], ["Al", "4c", 0, 0.4436, 0.25]], "relaxed_in": "r²SCAN", "starting_structure": "a calculated one from the Alexandria database"}, "ground_state": {"method": "r²SCAN", "program": "dft", "energy_above_hull_meV_per_atom": 43, "magnetic_order": "none"}, "notes_on_the_results": {"notes": ["The free electrons' plasma energy is 2.99 eV (2.9 along a, 2.3 along b and 3.6 along c). The plasmon is given for light polarised along c, where the crystal conducts best. That polarisation's ε₁ first rises through zero at 0.62 eV, but with an ε₂ of 24 that is too damped to count as a plasmon. The lowest zero that is sharp, or has little loss, is the plasmon at 10.03 eV.", "Up to 8 eV, the mean ε₂ of the transitions between bands has a local peak of 23 at 1.2 eV. For light polarised along c, the ε₂ of the transitions between bands is already over 1 at 0.3 eV, the lowest energy that is looked at, so no onset is given. A clear window, in which it stays under 1 just above the plasmon, is looked for only where the plasmon lies under 5 eV.", "At 633 nm, by axis, ε is 3.6 + 10i along a, −5.4 + 14i along b and −2.9 + 11i along c. Depending on the polarisation, it reflects 37% along a, 57% along b and 50% along c, a contrast of 20 points.", "The absorption of a small sphere of it in water has no strong, clear peak between 0.5 and 5 eV, but rises to 116 μm² per μm³ by 5 eV. The sphere's plasmon needs ε₁ near −3.5 and a small ε₂.", "From 1.10 eV to 2.45 eV, ε₁ is negative for one polarisation and positive for another, and that is the widest of several such stretches. But to count as hyperbolic it has to be larger in size than ε₂ in both, and no such range is 0.05 eV wide. Within that stretch it comes nearest at 1.29 eV, where ε is −1.4 + 15i along a, 9.3 + 20i along b and −14 + 30i along c.", "The remaining notes are on the crystal's structure and ground state.", "Another structure of this formula, one built by analogy with a form of EuAl, in space group Pmmn, lies 28 meV per atom below the crystal."]}, "run_times": {"this_property": ["r²SCAN single point with independent-particle optics (4 atoms, 448 k-points, 112-point k-mesh for the optics, 61 bands, k·p interpolation between the k-points): 32 s on 4 vCPUs (Intel Xeon)."]}}